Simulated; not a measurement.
{"formula": "Pd2Pt2Cu", "space_group": "Immm", "property": "optical response and colour of a metal", "method": {"name": "r²SCAN", "program": "dft", "known_error": "In our tests on 21 metals, its reflectance near 633 nm missed the measured one by 4 percentage points in the median, but by 19 to 28 in copper, TiN and AuAl₂, and in an earlier test by 38 in VN."}, "notes": ["The spectrum is that of independent particles, without local fields or spin–orbit coupling. The free electrons' damping isn't calculated, but taken as 0.1 eV. The transitions between bands are smeared by 0.1 eV, and their lifetimes, which would smooth peaks and dips, are left out.", "A reflectance is a flat surface's at normal incidence, and the colour is that of its mirror reflection in daylight. They and ε are means over polarisations. The film is free-standing and has that mean ε, and the sunlight is AM1.5G. The sphere is far smaller than the wavelength, and a value for a range is a mean over photon energy.", "r²SCAN puts the filled d bands of Cu too high, so any transitions from them begin too low, in a true metal by some tenths of an eV. These are the figures of the magnetic order that is given, and can change much with that order. The plasma energy and colour can be far off if the moments are false.", "The lowest plasmon is taken as the first energy at which ε₁ rises through zero with an ε₂ under 2, or under 5 if that zero is sharp."], "caution": "The crystal's structure or ground state is in some doubt; see the notes after the results.", "values": {"unscreened_plasma_energy_of_free_electrons_eV": 4.96, "least_unscreened_plasma_energy_over_polarisations_eV": 3.63, "polarisation_of_plasmon_and_onset": "along a", "lowest_plasmon_eV": null, "interband_onset_eV": null, "reflectance_percent": {"450 nm": 65, "550 nm": 70, "633 nm": 74, "650 nm": 74}, "permittivity_at_633_nm": {"ε1": -18, "ε2": 21}, "interband_ε2": {"0.5 eV": 153, "0.75 eV": 92, "1 eV": 63, "1.25 eV": 50, "1.5 eV": 35, "2 eV": 20, "3 eV": 11, "5 eV": 4.6}, "plasmonic_quality_−ε1/ε2_at_633_nm": 0.87, "colour_CIELAB": {"L*": 87, "a*": 0, "b*": 5, "C*": 5}, "sunlight_absorbed_by_an_opaque_piece_percent": 25, "daylight_through_a_10_nm_film_percent": 20, "width_of_hyperbolic_range_eV": 0.0, "absorption_of_a_small_sphere_in_water_um2_per_um3": {"400 to 700 nm": 14, "700 to 1350 nm": 2.5}, "mean_interband_ε2_from_800_to_2500_nm": 72}, "structure": {"cell": {"a": 2.745, "b": 3.851, "c": 13.678}, "sites": [["Pd", "4i", 0, 0, 0.1986], ["Pt", "4i", 0, 0, 0.4039], ["Cu", "2a", 0, 0, 0]], "relaxed_in": "r²SCAN", "starting_structure": "a calculated one from the Alexandria database"}, "ground_state": {"method": "r²SCAN", "program": "dft", "energy_above_hull_meV_per_atom": 28, "magnetic_order": "ferromagnetic", "kind_of_order_is_decided_in_this_method": false}, "notes_on_the_results": {"notes": ["The free electrons' plasma energy is 4.96 eV (6.2 along a, 4.8 along b and 3.6 along c). The plasmon is given for light polarised along a, where the crystal conducts best. That polarisation's ε₁ first rises through zero at 7.58 eV, but with an ε₂ of 2.8 that is too damped to count as a plasmon. With such a loss a zero counts only if its width is under a fifth of its energy, and this one's width is 5.16 eV. That polarisation has no plasmon up to 24 eV.", "For light polarised along a, the ε₂ of the transitions between bands is already over 1 at 0.3 eV, the lowest energy that is looked at, so no onset is given.", "The absorption of a small sphere of it in water has no strong, clear peak between 0.5 and 5 eV, but rises to 108 μm² per μm³ by 5 eV. The sphere's plasmon needs ε₁ near −3.5 and a small ε₂.", "From 7.24 eV to 7.57 eV, ε₁ is negative for one polarisation and positive for another. But to count as hyperbolic it has to be larger in size than ε₂ in both, and no such range is 0.05 eV wide. Within that stretch it comes nearest at 7.45 eV, where ε is −0.15 + 2.9i along a, 0.16 + 3.0i along b and −0.09 + 2.8i along c.", "The remaining notes are on the crystal's structure and ground state.", "The magnetic order is undecided, since the lowest states are too close to rank with confidence. DFT often gives a metal weak moments that the real one lacks, so this one's may not be real.", "The moments vanish in a run with spin–orbit coupling, so the magnetic order that is given may exist only without it."]}, "run_times": {"this_property": ["r²SCAN single point with independent-particle optics (5 atoms, 1,280 k-points, 640-point k-mesh for the optics, 91 bands, k·p interpolation between the k-points, spin-polarised): 3.8 min on 4 vCPUs (AMD EPYC)."]}}